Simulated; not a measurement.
{"formula": "RaPb3Cl8", "space_group": "Pm-3m", "property": "electric field gradients and quadrupole couplings", "method": {"name": "r²SCAN+rVV10", "program": "dft", "known_error": "In our tests on 74 crystals, 83 quadrupole couplings of various elements lay typically 10% from the measured ones, and within 25% four times in five, though small ones can be far off."}, "notes": ["The gradients are for atoms at rest. Vzz is the tensor's principal value of largest size. A coupling is the size of eQVzz/h, for the isotope's tabulated quadrupole moment Q (Stone, IAEA, INDC(NDS)-0833, 2021).", "Spin–orbit coupling is left out, which can move the gradients at and beside Pb. In our tests it moved some heavy elements' by next to nothing, and Bi's in Bi₂Se₃ by over half.", "We haven't compared a gradient at Pb with measurement, so the known error doesn't cover it.", "The remaining notes are on the crystal's structure and ground state.", "Nearly all the compounds of Ra from which the hull is built are copies of like elements' compounds, so a missing competing phase is likelier than usual.", "Without spin–orbit coupling, the gap in r²SCAN+rVV10 of a halide of Tl or Pb is typically about 10% too narrow.", "With spin–orbit coupling a gap in r²SCAN+rVV10 is usually too narrow, so it needn't be nearer the real one than the gap without."], "values": {"sites": {"Ra": {"Vzz_1e21_V_per_m2": 0.0}, "Pb": {"Vzz_1e21_V_per_m2": -2.27, "asymmetry": 0.0}, "Cl": {"Vzz_1e21_V_per_m2": -3.96, "asymmetry": 0.0, "Vzz_axis": "along ⟨111⟩ (towards a neighbouring Ra)", "isotope": "35Cl", "quadrupole_coupling_size_MHz": 7.83, "highest_NQR_line_MHz": 3.91}}}, "structure": {"cell": {"a": 7.089}, "sites": [["Ra", "1a", 0, 0, 0], ["Pb", "3c", 0, 0.5, 0.5], ["Cl", "8g", 0.2582, 0.2582, 0.2582]], "relaxed_in": "r²SCAN+rVV10", "starting_structure": "a guess, made by putting other elements into another crystal's structure, with its cell estimated from like compounds, by learned potentials and a fit to DFT's volumes"}, "ground_state": {"method": "r²SCAN+rVV10", "program": "dft", "energy_above_hull_meV_per_atom": 44, "magnetic_order": "none"}, "notes_on_the_results": {"notes": ["Among the atoms of Cl, Vzz lies along 4 different directions.", "By Löwdin's projections, Cl's p orbital along the axis of Vzz holds 1.87 electrons, and the two across it 1.81 each on average. These counts move charge from anions to cations, so they compare only between sites with like neighbours, and to about 0.03 electron. In our tests an imbalance of under 0.2 electron followed the gradient poorly."]}, "run_times": {"this_property": ["r²SCAN+rVV10 single point with electric field gradients (12 atoms, 108 k-points): 16 s on 4 vCPUs (Intel Xeon).", "r²SCAN+rVV10 single point (12 atoms, 108 k-points): 16 s on 4 vCPUs (Intel Xeon).", "Together these used 2.1 vCPU-minutes."]}}